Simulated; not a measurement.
{"series": "Exchange of hydroxide, oxide or water for C₆H₆O₃, to give M(VI) with 1 × maltolate, at a net charge of −1", "what_changes": "the element M", "about": "These values are gathered from the members' own records, and the series may have further members that aren't given here. A pair of members is compared in the methods that have both. The methods disagree on it if two put it in opposite orders, each by more than any stated margin, and it's otherwise too close to tell if one is within that margin. Signs are counted likewise. A percentage is null where the mean size is within the margin. Agreement between methods doesn't show that they're right.", "quantities": [{"quantity": "log₁₀ K of exchange, with 12 outer waters", "methods_and_checks": ["Single points in def2-TZVPD and SMD water, with any CCSD(T) in a local approximation (DLPNO) and near its basis limit, on B3LYP-D4's structures and vibrations of the lowest forms that a learned potential proposed, at 25 °C. Any CCSD(T) has ωB97M-V's outer waters. All methods share their arrangements, which scatter by about 6 kJ/mol a solute, so small differences between members may be chance. We found too few measured constants of this sort to check it. As a rough guide, this is the check of our binding constants. Against 553 binding constants that were measured, or follow from measured constants, ωB97M-V's values with 12 outer waters were 2.5 powers of ten off on average (50% of their mean size), with a mean error of +1.8.", "The local approximation can err more for a metal's oxo ions than for other species. On seven such reactions it was within 0.04 eV of canonical CCSD(T) for four, and off by 1.0, 2.2 and 2.3 powers of ten for the rest, the last being for HMnO₄'s pKa with no outer waters, which it puts at −2.0 against the canonical −4.3 (about 50% off)."], "members": [{"member": "Mo", "note": "[MoO₃(OH)]⁻ + C₆H₆O₃ ⇌ [MoO₃(C₆H₅O₃)(H₂O)]⁻.", "ωB97M-V": 3.3, "PBE0-D3(BJ)": 0.6, "r²SCAN-D4": 2.8, "CCSD(T)": 5.6}, {"member": "W", "note": "[WO₃(OH)]⁻ + C₆H₆O₃ ⇌ [WO₂(C₆H₅O₃)(OH)₂]⁻.", "ωB97M-V": 7.0, "PBE0-D3(BJ)": 3.2, "r²SCAN-D4": 5.9, "CCSD(T)": 6.6}], "agreement": {"margin": 0.5, "all methods": {"on_each_member's_sign": {"agree": 2, "disagree": 0}, "on_each_pair's_order": {"agree": 1, "disagree": 0}}, "PBE0-D3(BJ) against ωB97M-V": {"on_each_member's_sign": {"agree": 2, "disagree": 0}, "on_each_pair's_order": {"agree": 1, "disagree": 0}, "mean_difference": -3.25, "mean_absolute_difference_as_percent_of_the_mean_size": 63.1, "mean_absolute_difference_in_changes_between_members_as_percent_of_their_mean_size": 29.7}, "r²SCAN-D4 against ωB97M-V": {"on_each_member's_sign": {"agree": 2, "disagree": 0}, "on_each_pair's_order": {"agree": 1, "disagree": 0}, "mean_difference": -0.8, "mean_absolute_difference_as_percent_of_the_mean_size": 15.5, "mean_absolute_difference_in_changes_between_members_as_percent_of_their_mean_size": 16.2}, "CCSD(T) against ωB97M-V": {"on_each_member's_sign": {"agree": 2, "disagree": 0}, "on_each_pair's_order": {"agree": 1, "disagree": 0}, "mean_difference": 0.95, "mean_absolute_difference_as_percent_of_the_mean_size": 26.2, "mean_absolute_difference_in_changes_between_members_as_percent_of_their_mean_size": 73.0}}}, {"quantity": "log₁₀ K of exchange, with no outer waters", "methods_and_checks": ["Single points in def2-TZVPD and SMD water, with any CCSD(T) in a local approximation (DLPNO) and near its basis limit, on B3LYP-D4's structures and vibrations of the lowest forms that a learned potential proposed, at 25 °C. Each species' form was chosen by ωB97M-V, allowing for outer waters, and so needn't be its lowest without them, or in another method. We found too few measured constants of this sort to check it. As a rough guide, this is the check of our binding constants. Against 553 binding constants that were measured, or follow from measured constants, ωB97M-V's values with no outer waters were 9.3 powers of ten off on average (185% of their mean size), with a mean error of +9.3.", "The local approximation can err more for a metal's oxo ions than for other species. On seven such reactions it was within 0.04 eV of canonical CCSD(T) for four, and off by 1.0, 2.2 and 2.3 powers of ten for the rest, the last being for HMnO₄'s pKa with no outer waters, which it puts at −2.0 against the canonical −4.3 (about 50% off)."], "members": [{"member": "Mo", "note": "[MoO₃(OH)]⁻ + C₆H₆O₃ ⇌ [MoO₃(C₆H₅O₃)(H₂O)]⁻.", "ωB97M-V": -1.6, "PBE0-D3(BJ)": -2.2, "r²SCAN-D4": 0.4, "LC-ωPBE-D3(BJ)": -2.2, "CCSD(T)": 0.7}, {"member": "W", "note": "[WO₃(OH)]⁻ + C₆H₆O₃ ⇌ [WO₂(C₆H₅O₃)(OH)₂]⁻.", "ωB97M-V": 3.0, "PBE0-D3(BJ)": 1.8, "r²SCAN-D4": 4.1, "LC-ωPBE-D3(BJ)": 2.9, "CCSD(T)": 2.6}], "agreement": {"margin": 0.5, "all methods": {"on_each_member's_sign": {"agree": 1, "disagree": 1}, "on_each_pair's_order": {"agree": 1, "disagree": 0}}, "PBE0-D3(BJ) against ωB97M-V": {"on_each_member's_sign": {"agree": 2, "disagree": 0}, "on_each_pair's_order": {"agree": 1, "disagree": 0}, "mean_difference": -0.9, "mean_absolute_difference_as_percent_of_the_mean_size": 39.1, "mean_absolute_difference_in_changes_between_members_as_percent_of_their_mean_size": 13.0}, "r²SCAN-D4 against ωB97M-V": {"on_each_member's_sign": {"agree": 1, "disagree": 0, "too_close_to_tell": 1}, "on_each_pair's_order": {"agree": 1, "disagree": 0}, "mean_difference": 1.55, "mean_absolute_difference_as_percent_of_the_mean_size": 67.4, "mean_absolute_difference_in_changes_between_members_as_percent_of_their_mean_size": 19.6}, "LC-ωPBE-D3(BJ) against ωB97M-V": {"on_each_member's_sign": {"agree": 2, "disagree": 0}, "on_each_pair's_order": {"agree": 1, "disagree": 0}, "mean_difference": -0.35, "mean_absolute_difference_as_percent_of_the_mean_size": 15.2, "mean_absolute_difference_in_changes_between_members_as_percent_of_their_mean_size": 10.9}, "CCSD(T) against ωB97M-V": {"on_each_member's_sign": {"agree": 1, "disagree": 1}, "on_each_pair's_order": {"agree": 1, "disagree": 0}, "mean_difference": 0.95, "mean_absolute_difference_as_percent_of_the_mean_size": 58.7, "mean_absolute_difference_in_changes_between_members_as_percent_of_their_mean_size": 58.7}}}, {"quantity": "the product's shortest bond from the centre to that ligand, in Å", "methods_and_checks": ["B3LYP-D4 in C-PCM water, with no outer waters. Each species' form was chosen by ωB97M-V, allowing for outer waters, and so needn't be its lowest without them, or in another method."], "members": [{"member": "Mo", "note": "In [MoO₃(C₆H₅O₃)(H₂O)]⁻.", "B3LYP-D4": 2.125}, {"member": "W", "note": "In [WO₂(C₆H₅O₃)(OH)₂]⁻.", "B3LYP-D4": 2.127}]}]}